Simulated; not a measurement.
{"formula": "Sc5Al", "space_group": "Cmmm", "property": "surface energy and work function", "of": {"face": "(0 0 1)", "terminations": ["3 Sc, with Sc2Al at 2.27 Å beneath it as cut", "Sc2Al, with 3 Sc at 2.27 Å beneath it as cut"]}, "method": {"name": "r²SCAN on a slab", "program": "dft", "known_error": "In our r²SCAN tests on four faces of Fe and Ni, work functions were 0.25 to 1.0 eV too low, and Fe's mean surface energy matched measurement; other magnets' are untested."}, "notes": ["The slab was started in the crystal's magnetic order, and no other was tried at the face.", "The surface stress is rough: in our test on one face of a metal, it went from 0.8 to 1.9 N/m with the mesh and the thickness.", "The moments are sizes, for each element's outermost atoms, however deep those lie. Each is within a sphere whose radius is about 0.4 of its atom's shortest bond, so a change in that bond at the face changes the value by that alone.", "The cut breaks 25.8 Sc–Sc (3.08 to 3.27 Å) and 12.9 Sc–Al (3.14 to 3.16 Å) bonds per nm², for the two new faces together.", "The slab's two sides differ, so its energy and stress are their means, and any pair of numbers is in the order of the terminations.", "The slab is bare and stoichiometric. A learned potential (PET-OMat) chose its cut and starting positions, from which r²SCAN relaxed it, with its middle held. A reconstruction may have been missed, and no other thickness was tried."], "caution": "The crystal's structure or ground state is in some doubt; see the notes after the results.", "structure": {"cell": {"a": 4.49, "b": 13.814, "c": 4.45}, "sites": [["Sc", "2a", 0, 0, 0], ["Sc", "4i", 0, 0.3353, 0], ["Sc", "4j", 0, 0.1583, 0.5], ["Al", "2c", 0.5, 0, 0.5]], "relaxed_in": "r²SCAN", "starting_structure": "a calculated one from the Alexandria database", "slab": {"atoms": 24, "thickness_A": 17.8, "surface_cell": {"a": 4.49, "b": 7.26, "gamma": 72.0}}}, "values": {"mean_surface_energy_J_per_m2": 1.25, "work_function_eV": [3.28, 3.13], "mean_tensile_surface_stress_averaged_over_directions_N_per_m": 1.1, "outer_atoms_move_out_from_slab_middle_A": [{"Sc": -0.15}, {"Al": -0.3, "Sc": 0.04}], "moment_within_spheres_of_topmost_atoms_μB": [{"Sc": 0.48}, {"Sc": 0.03}], "their_moment_within_spheres_in_the_crystal_μB": [{"Sc": 0.27}, {"Sc": 0.42}]}, "ground_state": {"method": "r²SCAN", "program": "dft", "energy_above_hull_meV_per_atom": 56, "magnetic_order": "antiferromagnetic"}, "notes_on_the_results": {"notes": ["Another cut of this face gives 1.23 J/m², as the mean of its two sides.", "The remaining notes are on the crystal's structure and ground state.", "DFT often gives a metal weak moments that the real one lacks, so this one's may not be real.", "In its magnetic order, a distortion shifts atoms by up to 0.03 Å, which is averaged out in the structure that is given."]}, "run_times": {"this_property": ["The learned potential PET-OMat, first guess at the structure, which DFT may not use (12 atoms): 10 s on 4 vCPUs (AMD EPYC).", "The learned potential PET-OMat, screening and relaxations of candidate slabs, 3 runs (at most 96 atoms): from 43 s (1 face) to 3.1 min (13 faces) on 16 vCPUs, summing to 4.8 min.", "r²SCAN relaxation in a fixed cell, 6 runs (spin-polarised, cell with vacuum): from 69 s to 9.5 min (both of those: 24 atoms, 45 k-points, 5 steps) on 16 vCPUs, summing to 27 min.", "r²SCAN single point, 10 runs (spin-polarised): from 65 s (12 atoms, 832 k-points) to 13 min (72 atoms, 28 k-points, cell with vacuum) on 16 vCPUs, summing to 42 min.", "Together these used 20 vCPU-hours.", "These runs were for 6 cuts of its faces together."]}}